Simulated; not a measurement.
{"formula": "SrYMgIn", "space_group": "F-43m", "property": "orbital make-up of the electronic states", "method": {"name": "r²SCAN, with Löwdin's projections of the states", "program": "our DFT code", "known_error": "In our tests on 61 crystals, our DFT code and VASP agreed within 0.05 eV on a centre and 1 point on a share nine times in ten, but another choice of orbitals often changes a share by 10 to 60% of itself, and typically moves a centre by 0.1 eV, or by 0.3 for an early metal's d and 0.7 for a metal's p."}, "notes": ["Our DFT code projects the states on free atoms' orbitals, made orthogonal by Löwdin's method, and our own script averages over energy, so counts and shares are approximate.", "A shell's centre is the mean energy of the middle 80% of its filled states, over all its element's atoms, and its marks are the means around their 10% and 90% points. Its count includes its share of the bonds, so a formally empty shell has one too.", "Energies are from the Fermi level, and states are counted down to −17 eV. A shell may have gaps between its marks, so its centre is a mean and needn't be a level. Weight in a distant band can pull a mark far out, and the centre too.", "Densities of states are of both spins, and are converged to about 5%, except beside narrow peaks and in dips. Those at the Fermi level are averaged over about 0.1 eV, so beside a steep edge they take in its tail.", "The rest of the states lies in shells that aren't named, such as most elements' outer s, or in no orbital, as between the atoms. Most metals' empty p shells aren't projected on, so their neighbours' counts and shares take in part of that weight.", "The empty d shell of Sr is projected on for the shares, and not for the counts.", "The d shells of Sr and Y are wide enough to take in part of the neighbours' states, so their weight in the filled states and at the Fermi level can be too high.", "These states are calculated without spin–orbit coupling, which would split In 5p."], "structure": {"cell": {"a": 7.833}, "sites": [["Sr", "4a", 0, 0, 0], ["Y", "4b", 0.5, 0.5, 0.5], ["Mg", "4c", 0.25, 0.25, 0.25], ["In", "4d", 0.75, 0.75, 0.75]], "relaxed_in": "r²SCAN", "starting_structure": "a calculated one from the Alexandria database"}, "values": {"filled_shells": {"Y 4d": {"electrons_per_atom": 2.2, "centre_eV": -1.49, "lower_mark_eV": -4.1, "upper_mark_eV": -0.4}, "In 5s": {"electrons_per_atom": 1.4, "centre_eV": -5.53, "lower_mark_eV": -6.2, "upper_mark_eV": -3.6}, "In 5p": {"electrons_per_atom": 3.2, "centre_eV": -1.6, "lower_mark_eV": -3.4, "upper_mark_eV": -0.6}}, "states_at_the_fermi_level_per_eV_per_atom": 0.54, "mean_states_per_eV_per_atom_in_ranges_from_the_fermi_level": {"−1.5 to 0 eV": 0.67, "−0.3 to 0 eV": 0.28, "0 to 0.3 eV": 0.8, "0 to 1.5 eV": 1.02}, "shares_at_the_fermi_level_percent": {"Y 4d": 44, "Sr 4d": 35, "In 5p": 5, "In 5s": 1, "the rest": 15}, "states_at_the_fermi_level_per_eV_per_atom_of_its_element": {"Sr 4d": 0.76, "Y 4d": 0.95, "In 5s": 0.025, "In 5p": 0.11}}, "ground_state": {"method": "r²SCAN", "program": "our DFT code", "energy_above_hull_meV_per_atom": 89, "magnetic_order": "none"}, "notes_on_the_results": {"notes": ["Within 1.5 eV of the Fermi level the density of states, per eV and atom and averaged over about 0.1 eV, is highest (1.80) at +1.25 eV. Within 1.5 eV of the Fermi level it is lowest (0.23) at −0.20 eV."]}, "run_times": {"this_property": ["Our DFT code, r²SCAN single point with density of states, 2 runs (4 atoms, 8×8×8 k-mesh, 15×15×15 k-mesh for the density of states): 20 to 21 s each on 4 vCPUs (AMD EPYC).", "Of these, the runs added for the analysis of the shells (methods run: r²SCAN) used 80 vCPU-seconds.", "Of these, the runs added for the analysis of the Fermi level (methods run: r²SCAN) used 84 vCPU-seconds.", "A calculation may also rest on runs that weren't added for it."]}}